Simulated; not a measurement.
{"formula": "K2YUTe4", "space_group": "P2/m", "property": "effective masses", "method": {"name": "r²SCAN+rVV10 without spin–orbit coupling or phonons, as the bare bands' conductivity masses, averaged over each edge's carriers at 300 K", "program": "The DFT code and BoltzTraP2 26.3.1", "known_error": "We have no test on magnets or on bands as narrow as its holes', whose masses depend strongly on the functional, and whose real carriers often hop as small polarons."}, "notes": ["A carrier's mass is the harmonic mean over directions.", "The distance to the next band is the least at one k-point, among the states within 0.1 eV of the edge.", "The moments are held in their order, which a real crystal may have lost at 300 K. Another order, even of nearly the same energy, can halve or double a heavy mass.", "Values are capped at 50 mₑ. A heavier mass is only rough, and the interpolation's noise can make it far too light.", "In reality an actinide's 5f bands are much changed by spin–orbit coupling and by correlation, which are left out, so the figures for any edge that is made of them are only a rough guide.", "The remaining notes are on the crystal's structure and ground state.", "A partly filled 5f shell has several states in r²SCAN, and a calculation can end in one that is up to 0.1 eV per atom above the lowest, with another gap and another ranking of the magnetic orders.", "The ground state's moments on uranium are the spins alone, without the orbital moments that spin–orbit coupling brings. The real moments on uranium, and their order, may be quite different, or they may vanish.", "Spin–orbit coupling, which is left out, splits the 5f bands of uranium, and may change the band gap markedly.", "r²SCAN+rVV10 can choose the wrong magnetic order, or give one to a crystal that really has none."], "caution": "Some of these results are doubtful; see the notes after them.", "values": {"electron_mass_mₑ": 0.48, "electron_masses_by_direction_mₑ": {"along b": 0.27, "at 6° from [101]": 0.56, "along [10−1]": 1.5}, "electron_density_of_states_mass_mₑ": 0.91, "effective_density_of_conduction_states_at_300_K_per_cm3": 2.2e+19, "distance_to_the_next_conduction_band_of_its_spin_eV": 0.02, "hole_mass_mₑ": 3.1, "hole_masses_by_direction_mₑ": {"along b": 1.1, "at 4° from [101]": "over 50", "along [10−1]": "over 50"}, "hole_density_of_states_mass_mₑ": 5.5, "effective_density_of_valence_states_at_300_K_per_cm3": 3.2e+20, "distance_to_the_next_valence_band_of_its_spin_eV": 0.03}, "structure": {"cell": {"a": 7.858, "b": 4.53, "c": 8.511, "beta": 107.86}, "sites": [["K", "1a", 0, 0, 0], ["K", "1e", 0.5, 0.5, 0], ["Y", "1f", 0, 0.5, 0.5], ["U", "1g", 0.5, 0, 0.5], ["Te", "2m", 0.2315, 0, 0.7133], ["Te", "2n", 0.2543, 0.5, 0.2833]], "relaxed_in": "r²SCAN+rVV10", "starting_structure": "a calculated one from the Alexandria database"}, "ground_state": {"method": "r²SCAN+rVV10", "program": "dft", "energy_above_hull_meV_per_atom": 3, "magnetic_order": "antiferromagnetic"}, "notes_on_the_results": {"notes": ["Holes: 1.05 mₑ along b, 250 at 4° from [101] and over 1400 along [10−1], with a harmonic mean of 3.14. Their density-of-states mass, with all bands and valleys, is 5.50 mₑ. At the edge's own wavevector, the next band of its spin lies 0.13 eV lower. Among the states within 0.1 eV of the edge, that vertical distance falls to about 0.03 eV.", "The gap of these bands, 0.37 eV, is well under HSE06's, 1.31, so a light band's mass is probably too light.", "The magnetic cell is twice as large as the crystal's primitive cell. That folds the bands, so the next band can be the same one, brought from another wavevector.", "The remaining notes are on the crystal's structure and ground state.", "In r²SCAN+rVV10, a gap as narrow as this crystal's is often half the real one, or less."]}, "run_times": {"this_property": ["r²SCAN+rVV10 single point with band energies, 6 runs (16 atoms, 72 k-points, spin-polarised): from 5.1 min (bands at 33 k-points) to 22 min (bands at 320 k-points) on 16 vCPUs (Intel Xeon), summing to 74 min.", "BoltzTraP2, band interpolation and Boltzmann transport (16 atoms, 10 bands, 727 irreducible k-points): 21 s on 4 vCPUs (AMD EPYC).", "Together these used 20 vCPU-hours."]}}